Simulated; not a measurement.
{"formula": "Ti3Sb", "space_group": "Pm-3n", "property": "dilute substitutional solute", "of": {"solute": "Mn"}, "method": {"name": "r²SCAN supercell, relaxed in a fixed cell and corrected for its strain", "program": "dft", "known_error": "In pure non-magnetic metals, plain r²SCAN missed 22 measured heats of solution by 0.13 eV on average and up to 0.5, 32 changes of volume by 0.6 Å³ and up to 3.8, with transition metals' the worst, and 18 bindings with a vacancy by 0.07 eV and up to 0.2, and all three heats at saturation were 0.3 to 0.7 eV too high; no compound was checked; no magnet was checked in this functional."}, "notes": ["One atom of Mn took the place of one of Sb or Ti in a ferromagnetic supercell of 64 atoms that repeats every 10.5 Å, and the atoms were relaxed in the fixed cell. Each of two unlike sites was calculated.", "The values leave out spin–orbit coupling.", "The remaining notes are on the crystal's structure and ground state.", "r²SCAN can give a metal moments that are too large, or that the real one lacks, and can choose the wrong order."], "caution": "The crystal's structure or ground state is in some doubt; see the notes after the results.", "values": {"replaces": "Sb", "heat_of_solution_from_its_element_eV": -0.31, "chemical_potential_of_the_replaced_atom_for_that_heat_from_its_element_eV": -1.78, "heat_of_solution_at_saturation_eV": -0.06, "change_of_volume_Å3_per_solute_atom": -3.4, "solute_moment_μB": -3.4}, "structure": {"cell": {"a": 5.227}, "sites": [["Ti", "6c", 0.25, 0, 0.5], ["Sb", "2a", 0, 0, 0]], "relaxed_in": "r²SCAN", "starting_structure": "a measured one from the Crystallography Open Database"}, "ground_state": {"method": "r²SCAN", "program": "dft", "energy_above_hull_meV_per_atom": 0, "magnetic_order": "ferromagnetic"}, "notes_on_the_results": {"notes": ["Its heat of solution on Sb is −0.31 eV, counted from antiferromagnetic δ-Mn (space group Im-3m, lower in r²SCAN than its usual form), so dissolving it gives off heat. That is for the growth of the host that favours the solute most, with a chemical potential, counted from the element at 0 K, of −1.78 eV for Sb, in equilibrium with elemental Ti. The heat would be 0.43 eV on Ti, in the growth that favours each. So those differences needn't be site preferences. The Mn prefers the site of Sb to that of Ti by 0.86 eV where the host is grown poorest in Sb, and the site of Sb to that of Ti by 0.37 eV where it is poorest in Ti. At saturation the heat on Sb is −0.06 eV, with chemical potentials, counted from the elements at 0 K, of −0.25 eV for Mn and −1.78 eV for Sb, in equilibrium with elemental Ti and solid TiMn (structure by analogy). That heat depends on how stable solid TiMn really is, for which only a predicted structure was used. With little or no cost even then, it may dissolve far beyond the dilute limit, or form a compound that isn't listed.", "With the Mn on Sb, relaxing moves the nearest atoms: 12 Ti by 0.08 Å inwards. The Mn stays on the site, and as nearest neighbours has 12 Ti at 2.84 Å. By the cell's stress and the host's bulk modulus, each atom of Mn would shrink the crystal by 3.4 Å³, or 19% of a mean atom's volume. The Mn has a moment of 3.38 μB, against the host's. It changes the crystal's net moment by −1.11 μB.", "On Ti the Mn would change the volume by −3.3 Å³, has a moment of 3.29 μB against the host's, and has 2 Ti at 2.58 Å and 4 Sb at 2.93 Å.", "No site between the atoms was calculated. Each cell was relaxed again after the Mn had been pushed 0.3 Å off its place, so that no symmetry could hold it. That gained no more than 0.02 eV. A lower form may still have been missed. Zero-point motion and the entropy of vibrations are left out.", "The remaining notes are on the crystal's structure and ground state.", "Learned potentials relaxed some other structures of this formula and put them higher, and DFT didn't calculate them, so one may still be lower."]}, "run_times": {"this_property": ["Choice of a supercell: 3 s on 16 vCPUs (AMD EPYC).", "r²SCAN single point, 3 runs (8 atoms, 1,024 k-points, spin-polarised): 25 to 29 s each on 4 vCPUs (AMD EPYC), summing to 80 s.", "r²SCAN single point, 6 runs (64 atoms, spin-polarised): from 45 s (3×3×3 k-mesh) to 6.1 min (128 k-points) on 16 vCPUs (AMD EPYC), summing to 15 min.", "r²SCAN relaxation in a fixed cell, 6 runs (64 atoms, 3×3×3 k-mesh, spin-polarised): from 35 s (3 steps) to 8.2 min (5 steps) on 16 vCPUs (AMD EPYC), summing to 22 min.", "Together these used 9.9 vCPU-hours.", "Its runs, timed or not, include those on the perfect crystal, but not any shared ones behind its elements' energies and its competing phases."]}}